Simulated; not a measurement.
{"formula": "Cs3H2I", "space_group": "P-3m1", "property": "spin–orbit splittings at the band edges", "method": {"name": "r²SCAN with spin–orbit coupling", "program": "dft", "known_error": "In our tests on 11 semiconductors with no atom heavier than tellurium, r²SCAN's split-off energies were typically 5% under the measured ones (in Carrier and Wei, arXiv:cond-mat/0403409), while its gaps are usually too narrow, and its spin splittings have had only one test against measurement (Sakano et al., arXiv:1205.3005)."}, "notes": ["The bands, and so the gap, were made self-consistent with spin–orbit coupling, with no atom moved.", "The crystal has an inversion, which with time reversal keeps every level twofold, so no band's spins are split.", "The remaining notes are on the crystal's structure and ground state.", "The gap in r²SCAN+rVV10 is typically 20 to 30% too narrow, by our tests."], "structure": {"cell": {"a": 4.784, "c": 11.718}, "sites": [["Cs", "1a", 0, 0, 0], ["Cs", "2d", "1/3", "2/3", 0.2834], ["H", "2d", "1/3", "2/3", 0.8584], ["I", "1b", 0, 0, 0.5]], "relaxed_in": "r²SCAN+rVV10", "starting_structure": "a calculated one from the Open Quantum Materials Database"}, "values": {"r²SCAN_gap_without_the_coupling_eV": 3.03, "r²SCAN_gap_with_the_coupling_eV": 3.02, "valence_top_at": "Γ", "conduction_bottom_at": "Γ", "valence_spin_splitting_meV": 0, "valence_spin_splitting_coefficient_α_eV_Å": 0, "conduction_spin_splitting_meV": 0, "conduction_spin_splitting_coefficient_α_eV_Å": 0}, "ground_state": {"method": "r²SCAN+rVV10", "program": "dft", "energy_above_hull_meV_per_atom": 46, "magnetic_order": "none"}, "notes_on_the_results": {"notes": ["Without the coupling, neither edge is a threefold level that lies clear of the other bands, so no split-off energy is given."]}, "run_times": {"this_property": ["r²SCAN single point, 2 runs (6 atoms): 3 s (50 k-points) and 5 s (243 k-points) on 4 vCPUs (AMD EPYC).", "r²SCAN single point with band energies, 2 runs (6 atoms, 50 k-points): 5 s (bands at 51 k-points) and 5 s (bands at 19 k-points) on 4 vCPUs (AMD EPYC).", "r²SCAN+SOC single point with band energies (6 atoms, 50 k-points, with a search for the band edges over many further k-points): 6 s on 16 vCPUs (Intel Xeon).", "Together these used 2.8 vCPU-minutes."]}}